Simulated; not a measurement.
{"formula": "ScIr2Ga", "space_group": "Fm-3m", "property": "Bader charges", "method": {"name": "r²SCAN, with Bader's analysis of the density", "program": "our DFT code", "known_error": "In our tests on over 100 crystals, our DFT code's and VASP's mean charges of an element differed by 0.01 e in the median, and by about 0.3 e at most, in perchlorates, where our DFT code's match a calculation with all the electrons."}, "notes": ["A Bader charge is not an oxidation state: in a salt it's usually smaller, and in an alloy it also counts how the atoms share the space.", "Our own script averages the atoms' charges, and gives any maximum of the density on a bond between two like atoms of a non-metal or metalloid to those atoms.", "Electrons between the atoms, as in an electride, count as an atom's unless the density has a maximum there.", "The values leave out spin–orbit coupling."], "values": {"mean_charges_e": {"Sc": 1.6, "Ir": -1.14, "Ga": 0.67}, "mean_basin_volumes_Å3": {"Sc": 8.8, "Ir": 20.0, "Ga": 11.2}}, "structure": {"cell": {"a": 6.213}, "sites": [["Sc", "4a", 0, 0, 0], ["Ir", "8c", 0.25, 0.25, 0.25], ["Ga", "4b", 0.5, 0.5, 0.5]], "relaxed_in": "r²SCAN", "starting_structure": "a calculated one from the Open Quantum Materials Database"}, "ground_state": {"method": "r²SCAN", "program": "our DFT code", "energy_above_hull_meV_per_atom": 0, "magnetic_order": "none"}, "run_times": {"this_property": ["Our DFT code, r²SCAN single point with Bader charges (4 atoms, 15×15×15 k-mesh): 9 s on 4 vCPUs (AMD EPYC)."]}}